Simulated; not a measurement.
{"formula": "CaY3S4", "space_group": "I4/mmm", "property": "optical response and colour of a metal", "method": {"name": "r²SCAN", "program": "dft", "known_error": "In our tests on 21 metals, its reflectance near 633 nm missed the measured one by 4 percentage points in the median, but by 19 to 28 in copper, TiN and AuAl₂, and in an earlier test by 38 in VN."}, "notes": ["The spectrum is that of independent particles, without local fields or spin–orbit coupling. The free electrons' damping isn't calculated, but taken as 0.1 eV. The transitions between bands are smeared by 0.1 eV, and their lifetimes, which would smooth peaks and dips, are left out.", "A reflectance is a flat surface's at normal incidence, and the colour is that of its mirror reflection in daylight. They and ε are means over polarisations. The film is free-standing and has that mean ε, and the sunlight is AM1.5G. The sphere is far smaller than the wavelength, and a value for a range is a mean over photon energy. The dip is the lowest clear local minimum from 390 to 750 nm, and its place is only rough.", "The lowest plasmon is taken as the first energy at which ε₁ rises through zero with an ε₂ under 2, or under 5 if that zero is sharp. The strongest peak of energy loss can lie far higher."], "structure": {"cell": {"a": 5.551, "c": 11.107}, "sites": [["Ca", "2a", 0, 0, 0], ["Y", "2b", 0, 0, 0.5], ["Y", "4d", 0, 0.5, 0.25], ["S", "4c", 0, 0.5, 0], ["S", "4e", 0, 0, 0.2491]], "relaxed_in": "r²SCAN", "starting_structure": "a calculated one from the Alexandria database"}, "values": {"unscreened_plasma_energy_of_free_electrons_eV": 5.28, "least_unscreened_plasma_energy_over_polarisations_eV": 3.59, "polarisation_of_plasmon_and_onset": "across c", "lowest_plasmon_eV": 2.61, "interband_onset_eV": null, "width_of_clear_window_above_plasmon_eV": 1.35, "reflectance_percent": {"450 nm": 8, "550 nm": 69, "633 nm": 83, "650 nm": 85}, "permittivity_at_633_nm": {"ε1": -4.9, "ε2": 1.2}, "dip_in_reflectance": {"wavelength_nm": 420, "reflectance_percent": 3}, "interband_ε2": {"0.5 eV": 65, "0.75 eV": 23, "1 eV": 6.1, "1.25 eV": 2.6, "1.5 eV": 1.4, "2 eV": 0.85, "3 eV": 0.74, "5 eV": 3.5}, "plasmonic_quality_−ε1/ε2_at_633_nm": 4.0, "colour_CIELAB": {"L*": 85, "a*": -5, "b*": 70, "C*": 70}, "sunlight_absorbed_by_an_opaque_piece_percent": 27, "daylight_through_a_10_nm_film_percent": 86, "width_of_hyperbolic_range_eV": 0.02, "absorption_of_a_small_sphere_in_water_um2_per_um3": {"400 to 700 nm": 55, "700 to 1350 nm": 3.9}, "mean_interband_ε2_from_800_to_2500_nm": 17}, "ground_state": {"method": "r²SCAN", "program": "dft", "energy_above_hull_meV_per_atom": 12, "magnetic_order": "none"}, "notes_on_the_results": {"notes": ["The free electrons' plasma energy is 5.28 eV (6.0 across c and 3.6 along c). The plasmon is given for light polarised across c, where the crystal conducts best. With the transitions between bands, the lowest plasmon lies at 2.61 eV, where that polarisation's ε₁ rises through zero and ε₂, with the free electrons' part, is 0.80. By axis, the lowest plasmons are: 2.61 eV across c and 2.72 eV (a zero at 0.33 eV is too damped) along c.", "Up to 8 eV, the mean ε₂ of the transitions between bands has a local peak of 74 at 0.6 eV. For light polarised across c, the ε₂ of the transitions between bands is already over 1 at 0.3 eV, the lowest energy that is looked at, so no onset is given. But it falls under 1 higher up. Counting only energies below 5 eV, it stays there longest from 1.08 eV, and that stretch ends at 3.97 eV. It stays under 1 from the plasmon up to 3.97 eV, which is a clear window of 1.35 eV.", "Between 0.5 and 5 eV, a small sphere of it in water absorbs with its most prominent peak at 2.08 eV, where its cross-section for each volume is 178 μm² per μm³ and ε is −3.3 + 1.0i for the polarisation that absorbs most. The sphere's plasmon needs ε₁ near −3.5 and a small ε₂.", "From 0.33 eV to 0.54 eV, ε₁ is negative for one polarisation and positive for another, and that is the widest of several such stretches. But to count as hyperbolic it has to be larger in size than ε₂ in both, and no such range is 0.05 eV wide. Within that stretch it comes nearest at 0.40 eV, where ε is −197 + 56i across c and 72 + 65i along c."]}, "run_times": {"this_property": ["r²SCAN single point with independent-particle optics (8 atoms, 392 k-points, 69 empty bands, k·p interpolation between the k-points): 13 min on 4 vCPUs (AMD EPYC)."]}}